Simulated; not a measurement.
{"formula": "ZrRuAs", "space_group": "Pnma", "property": "Bader charges", "method": {"name": "r²SCAN, with Bader's analysis of the density", "program": "our DFT code", "known_error": "In our tests on over 100 crystals, our DFT code's and VASP's mean charges of an element differed by 0.01 e in the median, and by about 0.3 e at most, in perchlorates, where our DFT code's match a calculation with all the electrons."}, "notes": ["A Bader charge is not an oxidation state: in a salt it's usually smaller, and in an alloy it also counts how the atoms share the space.", "Our own script averages the atoms' charges, and gives any maximum of the density on a bond between two like atoms of a non-metal or metalloid to those atoms.", "Electrons between the atoms, as in an electride, count as an atom's unless the density has a maximum there."], "values": {"mean_charges_e": {"Zr": 1.58, "Ru": -0.68, "As": -0.9}, "mean_basin_volumes_Å3": {"Zr": 13.8, "Ru": 17.9, "As": 17.8}}, "structure": {"cell": {"a": 6.567, "b": 4.023, "c": 7.484}, "sites": [["Zr", "4c", 0.0217, 0.25, 0.1862], ["Ru", "4c", 0.1501, 0.25, 0.5602], ["As", "4c", 0.2706, 0.25, 0.8797]], "relaxed_in": "r²SCAN", "starting_structure": "a calculated one from the Open Quantum Materials Database"}, "ground_state": {"method": "r²SCAN", "program": "our DFT code", "energy_above_hull_meV_per_atom": 0, "magnetic_order": "none"}, "run_times": {"this_property": ["Our DFT code, r²SCAN single point with Bader charges (12 atoms, 450 k-points): 1.7 min on 4 vCPUs (Intel Xeon)."]}}